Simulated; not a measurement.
{"formula": "SrSn2Se4", "space_group": "Cmcm", "property": "electric field gradients and quadrupole couplings", "method": {"name": "r²SCAN+rVV10", "program": "dft", "known_error": "In our tests on 74 crystals, 83 quadrupole couplings of various elements lay typically 10% from the measured ones, and within 25% four times in five, though small ones can be far off."}, "notes": ["The gradients are for atoms at rest. Vzz is the tensor's principal value of largest size. A coupling is the size of eQVzz/h, for the isotope's tabulated quadrupole moment Q (Stone, IAEA, INDC(NDS)-0833, 2021). A site's number counts its element's sites in the structure's order.", "Spin–orbit coupling is left out, which can move the gradients at and beside Sn. In our tests it moved some heavy elements' by next to nothing, and Bi's in Bi₂Se₃ by over half."], "caution": "Some of these results are doubtful; see the notes after them.", "values": {"sites": {"Sr": {"Vzz_1e21_V_per_m2": 4.71, "asymmetry": 0.35, "Vzz_axis": "along c", "isotope": "87Sr", "quadrupole_coupling_size_MHz": 34.8, "highest_NQR_line_MHz": 5.74}, "Sn": {"Vzz_1e21_V_per_m2": -7.77, "asymmetry": 0.05}, "Se1": {"Vzz_1e21_V_per_m2": -27.7, "asymmetry": 0.44}, "Se2": {"Vzz_1e21_V_per_m2": 33.8, "asymmetry": 0.45}, "Se3": {"Vzz_1e21_V_per_m2": -5.24, "asymmetry": 0.05}}}, "structure": {"cell": {"a": 4.146, "b": 13.097, "c": 13.898}, "sites": [["Sr", "4c", 0, 0.1065, 0.25], ["Sn", "8f", 0, 0.3675, 0.0653], ["Se", "4a", 0, 0, 0], ["Se", "4c", 0, 0.4339, 0.25], ["Se", "8f", 0, 0.2731, 0.6128]], "relaxed_in": "r²SCAN+rVV10", "starting_structure": "a calculated one from the Alexandria database"}, "ground_state": {"method": "r²SCAN+rVV10", "program": "dft", "energy_above_hull_meV_per_atom": 50, "magnetic_order": "none"}, "notes_on_the_results": {"notes": ["At Sn, Se1, Se2 and Se3, a coarser mesh of k-points may change the gradient by up to a quarter, or by 0.04 × 10²¹ V/m² where it is small."]}, "run_times": {"this_property": ["r²SCAN+rVV10 single point with electric field gradients, 2 runs (14 atoms): 16 s (240 k-points) and 29 s (576 k-points) on 16 vCPUs (Intel Xeon)."]}}